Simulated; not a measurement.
{"formula": "YPS4", "space_group": "I4_1/acd", "property": "point defect", "of": {"defect": "interstitial Y"}, "method": {"name": "r²SCAN supercell at one k-point, searched from several starting structures in PBEsol, corrected for its size, and set against HSE06's band edges", "program": "VASP 6.6.1, with our DFT code for the band edges and the permittivity, and pydefect 0.10.1 for the correction"}, "notes": ["Charges from +3 to +1 were calculated, in a supercell of 48 atoms whose images lie 10.7 Å apart. There, at one mean-value k-point, away from Γ, VASP relaxed nine defect structures with PBEsol, and then, with r²SCAN, the best at each charge that the defect held. A relaxation stops, often at its first step in the second functional, once it is predicted to gain under 4 meV more in the first or 8 meV in the second, and that gain is counted. One that runs out of steps may have up to 50 meV left. The size correction (after Kumagai and Oba) uses a static permittivity of 10.3 to 11.8 by axis.", "The remaining notes are on the crystal's structure and ground state.", "The gap in r²SCAN is typically 20 to 30% too narrow, by our tests."], "caution": "Some of these results are doubtful; see the notes after them.", "structure": {"origin_choice": 2, "cell": {"a": 10.74, "c": 19.095}, "sites": [["Y", "8a", 0, 0.25, 0.375], ["Y", "8b", 0, 0.25, 0.125], ["P", "16e", 0.0377, 0, 0.25], ["S", "32g", 0.0661, 0.0043, 0.8391], ["S", "32g", 0.0882, 0.1133, 0.0034]], "relaxed_in": "r²SCAN", "starting_structure": "a measured one from the Crystallography Open Database"}, "values": {"host_band_gap_eV": 3.21, "stable_charges": [3, 1], "further_charges_may_be_stable": true, "transition_levels": [{"charges": "+3/+1", "above_valence_band_eV": 1.84, "below_conduction_band_eV": 1.37}], "formation_energy_with_fermi_level_at_valence_band_top_eV": {"+3": -1.91, "+2": 0.09, "+1": 1.76}, "formation_energy_with_fermi_level_in_mid_gap_eV": 2.9, "growth_for_these_energies": {"favours_the_defect": "most", "chemical_potentials_from_elements_at_0_K_eV": {"Y": -5.23}, "in_equilibrium_with": ["elemental P", "solid Y₂S₃ (structure by analogy)"]}, "opposite_growth": {"chemical_potentials_from_elements_at_0_K_eV": {"Y": -6.53}, "in_equilibrium_with": ["elemental S", "solid P₂S₇ from the Materials Project"], "adds_to_formation_energy_eV": 1.3}, "capture_of_a_carrier": {"charge_before": 1, "captures": "hole", "zero_phonon_line_eV": 1.67, "relaxation_energy_eV": 1.41, "mean_phonon_energy_meV": 13, "huang_rhys_factor": 108.9, "classical_barrier_to_nonradiative_capture_eV": 0.01, "emission_peak_if_radiative_eV": null, "emission_width_at_300_K_eV": null}}, "ground_state": {"method": "r²SCAN", "program": "our DFT code", "energy_above_hull_meV_per_atom": 0, "magnetic_order": "none"}, "notes_on_the_results": {"notes": ["Aligned by the mean electrostatic potential, HSE06's valence-band top lies 0.41 eV below r²SCAN's, and its conduction-band bottom 0.23 eV above r²SCAN's, whose gap is 2.57 eV with the supercell's settings. Unless it is said below, a deep level stays put while those edges move, so its depth changes by that edge's shift.", "The level (+3/+1) takes more than one electron at once (negative U), and there the charge +2 lies 0.17 eV higher. It isn't known whether the defect can turn negative.", "At a charge of +3, it has 8 S at 2.71 to 3.24 Å and 2 P at 3.11 Å. At a charge of +1, it has 7 S at 2.68 to 3.22 Å, and one P atom has moved 1.5 Å off its site.", "From its element at 0 K, whatever else that would form, it costs 5.23 eV less.", "At a charge of +1 the defect can capture a hole from the valence-band top, which frees 1.67 eV. The atoms then move, by 12.1 amu^½ Å in mass-weighted distance, and give 1.41 eV to phonons, so the emission peaks at 0.27 eV. Of that relaxation, 0.06 eV is the correction for the cell's size, mostly for the ions' polarisation beyond it. The motion and its forces are only those within the cell. By the forces that set off that motion, the phonons' mean energy is 13 meV, and so the Huang–Rhys factor is 109. That makes the band 0.32 eV wide at half its height in the cold, and 0.64 eV at 300 K. The two states' parabolas cross 0.01 eV up, which is the classical barrier to capture without light. Any error in HSE06's gap passes into these energies. This capture is at the level (+2/+1), 1.67 eV above the valence-band top and 1.54 eV below the conduction-band bottom. That isn't among the levels above, since the state at a charge of +2 misses being stable by 0.17 eV where it comes nearest. In that state, with one unpaired electron and 73% of the atoms' spin on two Y, it has 8 S at 2.76 to 3.28 Å and 2 P at 3.11 Å. Stiff modes rule the phonons' mean energy, so the Huang–Rhys factor is a lower bound. By these energies so much of what the capture frees goes to phonons that it would hardly give light, so its peak and width are only for information. The hole is taken from its band's edge, though by this method it first traps itself in this crystal, by 0.20 eV, which would lower the zero-phonon line by as much. In our tests in GaN, this method's emission peaks were 0.15 to 0.9 eV too low.", "At a charge of +1 at least one starting structure didn't settle, or rearranged the whole cell, and is left out.", "These further numbers aren't settled. With a calculated band mass of 1.9 free-electron masses, a hydrogen-like model would bind the electron at a charge of 0 by roughly 0.23 eV, though it doesn't hold for so tight an orbit.", "No charge more negative than +1 was calculated. The defect may rearrange again to take more carriers, so which of those are stable isn't known.", "These numbers aren't settled, and are only for information. With the Fermi level at the valence-band top, the formation energy came out at 4.75 eV or less at a charge of 0. A bound isn't a run's energy, but that of the next charge with a weakly bound carrier added.", "With the Fermi level less than 0.64 eV above the valence-band top its energy is below zero, so it would form until it had pushed the Fermi level back.", "The size correction reaches 2.0 eV, so the energy at a charge of +3 is less sure. Each charge's spin was chosen at a k-point that splits degenerate levels, and in PBEsol unless another came close there, so a higher one may be the true one. Only its likeliest places were calculated, so a lower one may have been missed. Only the nearest neighbours are listed, so longer bonds may be left out. Where Y has a partly filled d shell, its levels are less sure, since r²SCAN misplaces such a shell. HSE06 often makes so wide a gap too narrow, by a few tenths of an eV or, in the widest, by over 2 eV, so levels may lie further from one edge or both than is given, and one just inside the true gap may be missed. The edges' error also passes into the formation energies of charged states, and of those with a shallow or localised carrier.", "The remaining notes are on the crystal's structure and ground state.", "Only estimates put some other structures of this formula higher, so one may still be lower. They rest on stored DFT results in our DFT code's r²SCAN+rVV10, shifted by a fit to the scale of our DFT code's r²SCAN. Only the shift depends on structures that a learned potential relaxed."], "on_the_method": {"known_error": "This sort of defect wasn't checked systematically, but donors' levels deeper than 0.1 eV were 0.4 eV from measured ones on average, and anion vacancies' 0.6 eV; formation energies were 0.5 eV off for Schottky and Frenkel pairs, nearly all in halides, and a like calculation of neutral oxygen vacancies was 0.8 eV off."}}, "run_times": {"this_property": ["Our DFT code, r²SCAN single point (48 atoms, 16 k-points): 24 s on 4 vCPUs (Intel Xeon).", "Our DFT code, HSE06 single point with band energies (48 atoms, 2×2×2 k-mesh, bands at 2 k-points): 3.5 min on 32 vCPUs (Intel Xeon).", "Our DFT code, r²SCAN single point with band energies (48 atoms, 16 k-points, bands at 4 k-points): 15 s on 16 vCPUs (Intel Xeon).", "Our DFT code, r²SCAN DFPT Γ-point phonons, permittivity and Born charges with their ground state (48 atoms, 16 k-points, further k-points of its own for the field's response): 2.5 min on 16 vCPUs (AMD EPYC).", "pydefect, finite-size charge corrections, 14 runs: 2 to 3 s each on 4 vCPUs (AMD EPYC), summing to 40 s.", "Its runs, timed or not, include those on the perfect crystal, and any on an element, but not those behind its hull of competing phases."]}}